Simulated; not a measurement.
{"film": "amorphous In–Zn oxide (In:Zn = 1:2)", "defect": "one added F", "series": "Added F atoms in amorphous In–Zn oxide (In:Zn = 1:2), from site to site", "method": "Plane-wave PAW DFT in our DFT code, at the one k-point (¼, ¼, ¼) and at the film's own fixed lattice. r²SCAN found the structures, with the middle of a smooth cutoff at 330 eV in the searches and then at 540 eV. HSE06, DD-PBE0 and HISS are single points at those structures, at 510 eV. DD-PBE0 has 1/ε∞ = 0.249 of exact exchange, by the film's calculated ε∞, and HISS is a double range-separated hybrid. An even number of electrons was relaxed without spin, and then tested for a lower magnetic state in r²SCAN, but not in the hybrids. \"HSE06, relaxed\" is no single point, but has each structure converged again in HSE06. At each charge DFT relaxed starting structures about the site. Where a first round of those gave a form of the wanted sort, with an even number of electrons, a learned potential proposed more. The lowest form of that sort was taken, which needn't be the lowest in the cell. Where hops were searched, it then settled, step by step, into any lower minimum that it reaches with its charge kept, either over less than 0.2 eV or, if that minimum is no hop away, by a way no higher than its lowest hop. The film wasn't annealed about it. Only the ion F⁻ was searched, between the film's atoms or in the place of an O that it pushes out. The first starts lay within about 3.5 Å of the chosen O, and were followed wherever they relaxed to. A formation energy has the Fermi level at the same method's conduction edge, counts F from ½F₂ at rest, and has Kumagai and Oba's correction for a charge's images. The edges are from a 2×2×2 mesh through Γ. Electrons that spread over more than a quarter of the atoms are the band's, and give no value. Atoms' charges and spins, lengths and harmonic wavenumbers are r²SCAN's, the last with all but the defect's own atoms held. A free energy adds the ideal gases, those atoms' modes and an O₂'s spin states, less the chosen O's three modes for each O of the film that those atoms include or replace, and no other change in the film's vibrations or edges. To see whether the glass itself had relaxed, each of r²SCAN's forms was undone and relaxed, which can miss a gain. A form one hop away wasn't, and may include one. It's the end of a hop that was recorded, and others may end lower. In, Ga and Zn count as bonded to O, F or N within 2.65, 2.35 and 2.5 Å, and to Cl within 0.35 more. Two anions are bonded within 2.1 Å, or 2.3 with Cl. A metal's count of O leaves out an added O₂. Its bond to O is broken or made if it passes that length by 0.15 Å on both sides. Coordinates are in Å from the middle of the defect's anions, or from the O that has most of a lone hole, as are a form's distances to the chosen site and to other forms. The film's change leaves out any atom that is added or taken out, with its bonds.", "film's_making": "The film is modelled by 7 cubic, periodic and stoichiometric cells of 156 atoms, with no surface and no hydrogen of their own. A learned potential cooled each from a melt, at 10 K/ps from 1,900 to 700 K, at no pressure. 1 more of this film's cells was dropped for beginning to crystallise. r²SCAN relaxed the cells to zero pressure, though a cube keeps a shear stress of about 1 GPa, and aged them: it put a vacancy (neutral, and +2) or a proton at each O, or a hydride beside each metal atom, relaxed, undid that and relaxed again, and kept any form that was over 0.04 eV lower with no O–O or metal–metal bond. A wider search can still find lower ones. A sputtered or ALD film isn't made so, and its structure may differ.", "known_errors": "At 30 sites of ten such defects in three compositions, r²SCAN's search was repeated with up to twice the starts and other random shakes. Of their 55 forms, 51 kept their energy within 0.05 eV. The other four differed by 0.3 to 0.5 eV (20 to 35% of r²SCAN's mean gap), two each way, so a search can miss a lower form. In cells four times as large, relaxed again in r²SCAN at the lower cutoff and with no new search, 55 formation energies moved by 0.13 eV, and 39 levels by 0.12 (root mean squares; both about 9% of that gap). Those of charged added O, of two holes and of two trapped electrons moved by up to 0.5. At the same structures, 16 r²SCAN levels differed in VASP by 0.04 eV, and 47 formation energies by 0.08 (root mean squares; 3 and 6% of that gap).", "lab_check": "No energy or level of this defect in an amorphous film was compared with a measurement, so those and their trends with composition are unchecked. In crystals, the enthalpies of making ZnF₂ and GaF₃ from their metals' oxides and F₂, with O₂ given off, were compared with measured ones, at 298 K and with r²SCAN's harmonic modes. HSE06's were 2.5% off (0.05 eV for each F; a root mean square), within our bar of 0.2 eV, r²SCAN's and DD-PBE0's 3%, and HISS's 6%. HSE06's gap of amorphous InGaZnO₄ is 21% under measured ones, and DD-PBE0's and HISS's are 8 to 9% over.", "cell": {"atoms": "In24 Zn48 O84", "side_Å": 12.44, "film's_density_g/cm³": 6.17}, "site": "cell 3, site 80, an O that was chosen at random, apart from its cell's others", "cell's_gap_eV": {"r²SCAN": 0.9, "HSE06": 1.99, "DD-PBE0": 2.67, "HISS": 2.89, "HSE06, relaxed": 2.07}, "calculated_static_permittivity_in_the_correction": 14.1, "charges": [{"charge": "−1", "starting_structures": "45", "it_is": "a fluoride ion", "its_anions": [{"atom": "F", "its_metals_(and_how_many_O_each_has)": "Zn at 2.02 Å (4 O), Zn at 2.13 Å (4 O), Zn at 2.48 Å (4 O)", "Bader_charge_e": -0.81}], "from_the_chosen_site_Å": 3.43, "film's_change": {"furthest_move": "Zn by 0.32 Å"}, "atoms_within_3.5_Å_xyz": "F 0.00 0.00 0.00; Zn 1.98 -0.11 0.36; Zn -1.18 -1.68 0.57; Zn -0.44 2.21 -1.04; O -1.61 -1.79 -1.37; O -0.43 -1.29 2.45; O -0.60 0.97 -2.57; O 2.37 0.87 -1.45; O -2.25 1.87 -0.21; O 2.01 1.09 1.96; In -2.43 0.17 -1.86; O 2.14 -2.11 0.72; Zn -2.41 1.11 1.60; Zn 1.22 0.17 -2.85; O -2.87 -0.77 1.29; Zn 0.90 0.01 3.18; O 0.32 3.38 0.27; Zn -0.06 -2.32 -2.51", "its_own_atoms'_wavenumbers_cm⁻¹": [324, 240, 153], "formation_energy_eV": {"r²SCAN": -3.03, "HSE06": -2.98, "DD-PBE0": -3.29, "HISS": -3.61, "HSE06, relaxed": -3.0}, "of_which_the_images'_correction_in_r²SCAN_eV": 0.12, "to_add_for_a_free_energy_eV": {"against": "1 bar of F₂", "100 °C": 0.31, "250 °C": 0.42}}], "note_on_the_runs": "A run of rough relaxations has up to four, with the time of all and the steps of the longest.", "run_times": ["rough r²SCAN relaxations of a search, in our DFT code, 13 runs (156 to 157 atoms): 93 to 1,447 s each on 4 vCPUs (AMD EPYC, Intel Xeon).", "relaxations with a learned potential, and not DFT (157 atoms): 7 s on one shared H100.", "r²SCAN relaxation and single point, in our DFT code, 2 runs (156 to 157 atoms): 125 to 170 s each on 8 vCPUs (AMD EPYC).", "single points in HSE06, DD-PBE0, HISS, with the search for lower states, in our DFT code (157 atoms): 2,394 s on 16 vCPUs (Intel Xeon).", "HSE06 relaxation and single point, in our DFT code (157 atoms): 1,459 s on 16 vCPUs (Intel Xeon).", "r²SCAN force constants by finite differences, in our DFT code, 2 runs (156 to 157 atoms): 174 to 364 s each on 8 vCPUs (AMD EPYC, Intel Xeon).", "the molecule F₂ in each method, with its modes, in our DFT code (2 atoms): 186 s on 8 vCPUs (AMD EPYC).", "rough r²SCAN relaxations of a search, in our DFT code (156 atoms): 36 s on 8 vCPUs (AMD EPYC).", "single points in HSE06, DD-PBE0, HISS, with the search for lower states, in our DFT code (156 atoms): 35 s on one H200.", "HSE06 relaxation and single point, in our DFT code (156 atoms): 18 s on one H200.", "single points in r²SCAN, HSE06, DD-PBE0, HISS, with the search for lower states, in our DFT code (156 atoms): 93 s on one H200.", "single points in HSE06, with the search for lower states, in our DFT code (156 atoms): 37 s on one H200."]}